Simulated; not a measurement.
{"formula": "Zr10NiSnSb4", "space_group": "I422", "property": "magnetic moments under pressure", "method": {"name": "r²SCAN, from cells of slightly less and more volume with the shape and atoms relaxed, at 0 K", "program": "dft", "known_error": "In our tests of r²SCAN on three strongly magnetic metals, the net moment's fall with pressure was within 12% of the measured one in two of them, but three times too small in YFe₂, and in 29 crystals whose d ln m/d ln V was 1 or more, another meta-GGA found no magnetic order in half, and typically differed by a factor of two in the rest."}, "notes": ["The values leave out spin–orbit coupling."], "caution": "The crystal's structure or ground state is in some doubt; see the notes after the results.", "values": {"log_moment_slope_with_log_volume": null, "hydrostatic_bulk_modulus_GPa": 117}, "structure": {"cell": {"a": 11.153, "c": 5.545}, "sites": [["Zr", "4c", 0, 0.5, 0], ["Zr", "16k", 0.0769, 0.2156, 0.2423], ["Ni", "2a", 0, 0, 0], ["Sn", "2b", 0, 0, 0.5], ["Sb", "8j", 0.1632, 0.6632, 0.25]], "relaxed_in": "r²SCAN", "starting_structure": "a calculated one from the Materials Project"}, "ground_state": {"method": "r²SCAN", "program": "dft", "energy_above_hull_meV_per_atom": 21, "magnetic_order": "antiferromagnetic", "kind_of_order_is_decided_in_this_method": false}, "notes_on_the_results": {"notes": ["With 2% less and more volume (steps of 0.02 in ln V), and the shape and atoms relaxed, in the same magnetic order, the pressure changes by +2.44 and −2.24 GPa, which is a bulk modulus of 117 GPa. Each 1% of volume changes a by 0.28% and c by 0.45%.", "The moments are too weak for a slope, at 0.041 μB per atom. From the squeezed cell to the stretched one, the integral of the spin density's size is 0.020, 0.041 and 0.055 μB per atom.", "The remaining notes are on the crystal's structure and ground state.", "The magnetic order is undecided, since the lowest states are too close to rank with confidence. Only some starts reach its moments, and DFT often gives such a metal moments that the real one lacks, so this one's may not be real."]}, "run_times": {"this_property": ["r²SCAN relaxation in a fixed cell, 8 runs (32 atoms, 144 k-points, spin-polarised): from 7.2 min (3 steps) to 18 min (4 steps) on 16 vCPUs, summing to 98 min."]}}